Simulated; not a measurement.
{"series": "A film of a polar (Pca2₁) fluorite-type crystal (111), 6 cation planes thick, at the polar bulk's lattice, between Mo(111) electrodes", "what_changes": "the film", "about": "These values are gathered from the members' own records, and the series may have further members that aren't given here. A pair of members is compared in the methods that have both. The methods disagree on it if two put it in opposite orders, each by more than any stated margin, and it's otherwise too close to tell if one is within that margin. Signs are counted likewise. A percentage is null where the mean size is within the margin. Agreement between methods doesn't show that they're right.", "quantities": [{"quantity": "the electron barrier at the top electrode, with the polarisation pointing towards it, with HSE06's band edges, in eV", "methods_and_checks": ["Each is a shorted, periodic stack at 0 K, relaxed in r²SCAN+rVV10 in VASP from one domain, with interfaces that the learned potential PET-MAD proposed. The other methods are single points on that structure. The electrodes are strained onto the film, by amounts and in cells that can differ between members. An alloy is one ordered arrangement. A stack with an electrode of pure Fe, Co or Ni has collinear spin, and any other has no spin, even if it's magnetic. A barrier is the distance from the Fermi level to the film's band edge, extrapolated to its outermost cations along the straight line of the electrostatic potential at its middle's atoms, whose slope is the field. In a polar (001) fluorite that line is fitted with a tail from each face, which falls to 31% a plane, so its field is the one that the middle would have without the faces' distortions. The values with HSE06's edges are r²SCAN+rVV10's, moved by HSE06's shift of the edge in the film's bulk, so for one bulk their changes are r²SCAN+rVV10's own. These ideal interfaces miss our marks against measured ones, which are rough, oxidised and full of defects. Our 52 barriers with HSE06's edges are a mean of 0.6 eV (28%) off, counting three that we couldn't calculate as wholly wrong, and their changes between electrodes 0.47 eV (94%), with 71% of signs right. In GaN the Fermi level always came out too near the valence band, by up to 1.2 eV. In our own tests, HSE06 in the whole stack differed from its edges alone by a mean of 0.15 eV, and by up to 0.7 (25%). An electrode twice as thick moved two stacks' barriers by up to 0.07 eV (3%), and Quantum ESPRESSO matched VASP's PBEsol barriers to a mean of 0.01 eV (under 1%). Faces of nearly the same energy can have very different barriers, and the search can miss a lower one. Between HfO₂, Hf₀.₅Zr₀.₅O₂ and ZrO₂ on one electrode, beyond the usual shift between those films, 30% of the barriers differed by over 0.25 eV (14% of their mean), and the worst by 2.5 eV, which can reverse the change on switching. So such a difference may come from the face that was found, and not from the film or electrode."], "members": [{"member": "Hf₀.₅Zr₀.₅O₂", "note": "Its cell has 45 Å², with an electrode strained by up to 7%.", "HSE06's edges on r²SCAN+rVV10's line-up": 1.63}, {"member": "ZrO₂", "note": "Its cell has 46 Å², with an electrode strained by up to 7%.", "HSE06's edges on r²SCAN+rVV10's line-up": 1.52}]}, {"quantity": "the electron barrier at the top electrode, with the polarisation pointing towards it, in eV", "methods_and_checks": ["Each is a shorted, periodic stack at 0 K, relaxed in r²SCAN+rVV10 in VASP from one domain, with interfaces that the learned potential PET-MAD proposed. The other methods are single points on that structure. The electrodes are strained onto the film, by amounts and in cells that can differ between members. An alloy is one ordered arrangement. A stack with an electrode of pure Fe, Co or Ni has collinear spin, and any other has no spin, even if it's magnetic. A barrier is the distance from the Fermi level to the film's band edge, extrapolated to its outermost cations along the straight line of the electrostatic potential at its middle's atoms, whose slope is the field. In a polar (001) fluorite that line is fitted with a tail from each face, which falls to 31% a plane, so its field is the one that the middle would have without the faces' distortions. These ideal interfaces miss our marks against measured ones, which are rough, oxidised and full of defects. Our 52 barriers with HSE06's edges are a mean of 0.6 eV (28%) off, counting three that we couldn't calculate as wholly wrong, and their changes between electrodes 0.47 eV (94%), with 71% of signs right. In GaN the Fermi level always came out too near the valence band, by up to 1.2 eV. In our own tests, HSE06 in the whole stack differed from its edges alone by a mean of 0.15 eV, and by up to 0.7 (25%). An electrode twice as thick moved two stacks' barriers by up to 0.07 eV (3%), and Quantum ESPRESSO matched VASP's PBEsol barriers to a mean of 0.01 eV (under 1%). Faces of nearly the same energy can have very different barriers, and the search can miss a lower one. Between HfO₂, Hf₀.₅Zr₀.₅O₂ and ZrO₂ on one electrode, beyond the usual shift between those films, 30% of the barriers differed by over 0.25 eV (14% of their mean), and the worst by 2.5 eV, which can reverse the change on switching. So such a difference may come from the face that was found, and not from the film or electrode."], "members": [{"member": "Hf₀.₅Zr₀.₅O₂", "note": "Its cell has 45 Å², with an electrode strained by up to 7%.", "r²SCAN+rVV10": 1.2, "PBEsol": 0.99, "LDA": 0.92, "RPBE": 1.05, "TASK": 1.49}, {"member": "ZrO₂", "note": "Its cell has 46 Å², with an electrode strained by up to 7%.", "r²SCAN+rVV10": 1.11, "PBEsol": 0.9, "LDA": 0.86, "RPBE": 0.95, "TASK": 1.36}], "agreement": {"margin": 0.05, "all methods": {"on_each_member's_sign": {"agree": 2, "disagree": 0}, "on_each_pair's_order": {"agree": 1, "disagree": 0}}, "PBEsol against r²SCAN+rVV10": {"on_each_member's_sign": {"agree": 2, "disagree": 0}, "on_each_pair's_order": {"agree": 1, "disagree": 0}, "mean_difference": -0.21, "mean_absolute_difference_as_percent_of_the_mean_size": 18.2, "mean_absolute_difference_in_changes_between_members_as_percent_of_their_mean_size": 0.0}, "LDA against r²SCAN+rVV10": {"on_each_member's_sign": {"agree": 2, "disagree": 0}, "on_each_pair's_order": {"agree": 1, "disagree": 0}, "mean_difference": -0.265, "mean_absolute_difference_as_percent_of_the_mean_size": 22.9, "mean_absolute_difference_in_changes_between_members_as_percent_of_their_mean_size": 33.3}, "RPBE against r²SCAN+rVV10": {"on_each_member's_sign": {"agree": 2, "disagree": 0}, "on_each_pair's_order": {"agree": 1, "disagree": 0}, "mean_difference": -0.155, "mean_absolute_difference_as_percent_of_the_mean_size": 13.4, "mean_absolute_difference_in_changes_between_members_as_percent_of_their_mean_size": 11.1}, "TASK against r²SCAN+rVV10": {"on_each_member's_sign": {"agree": 2, "disagree": 0}, "on_each_pair's_order": {"agree": 1, "disagree": 0}, "mean_difference": 0.27, "mean_absolute_difference_as_percent_of_the_mean_size": 23.4, "mean_absolute_difference_in_changes_between_members_as_percent_of_their_mean_size": 44.4}}}, {"quantity": "the electron barrier at the top electrode, with the polarisation pointing away from it, with HSE06's band edges, in eV", "methods_and_checks": ["Each is a shorted, periodic stack at 0 K, relaxed in r²SCAN+rVV10 in VASP from one domain, with interfaces that the learned potential PET-MAD proposed. The other methods are single points on that structure. The electrodes are strained onto the film, by amounts and in cells that can differ between members. An alloy is one ordered arrangement. A stack with an electrode of pure Fe, Co or Ni has collinear spin, and any other has no spin, even if it's magnetic. A barrier is the distance from the Fermi level to the film's band edge, extrapolated to its outermost cations along the straight line of the electrostatic potential at its middle's atoms, whose slope is the field. In a polar (001) fluorite that line is fitted with a tail from each face, which falls to 31% a plane, so its field is the one that the middle would have without the faces' distortions. The values with HSE06's edges are r²SCAN+rVV10's, moved by HSE06's shift of the edge in the film's bulk, so for one bulk their changes are r²SCAN+rVV10's own. These ideal interfaces miss our marks against measured ones, which are rough, oxidised and full of defects. Our 52 barriers with HSE06's edges are a mean of 0.6 eV (28%) off, counting three that we couldn't calculate as wholly wrong, and their changes between electrodes 0.47 eV (94%), with 71% of signs right. In GaN the Fermi level always came out too near the valence band, by up to 1.2 eV. In our own tests, HSE06 in the whole stack differed from its edges alone by a mean of 0.15 eV, and by up to 0.7 (25%). An electrode twice as thick moved two stacks' barriers by up to 0.07 eV (3%), and Quantum ESPRESSO matched VASP's PBEsol barriers to a mean of 0.01 eV (under 1%). Faces of nearly the same energy can have very different barriers, and the search can miss a lower one. Between HfO₂, Hf₀.₅Zr₀.₅O₂ and ZrO₂ on one electrode, beyond the usual shift between those films, 30% of the barriers differed by over 0.25 eV (14% of their mean), and the worst by 2.5 eV, which can reverse the change on switching. So such a difference may come from the face that was found, and not from the film or electrode."], "members": [{"member": "Hf₀.₅Zr₀.₅O₂", "note": "Its cell has 45 Å², with an electrode strained by up to 7%.", "HSE06's edges on r²SCAN+rVV10's line-up": 1.31}, {"member": "ZrO₂", "note": "Its cell has 46 Å², with an electrode strained by up to 7%.", "HSE06's edges on r²SCAN+rVV10's line-up": 1.16}]}, {"quantity": "the electron barrier at the top electrode, with the polarisation pointing away from it, in eV", "methods_and_checks": ["Each is a shorted, periodic stack at 0 K, relaxed in r²SCAN+rVV10 in VASP from one domain, with interfaces that the learned potential PET-MAD proposed. The other methods are single points on that structure. The electrodes are strained onto the film, by amounts and in cells that can differ between members. An alloy is one ordered arrangement. A stack with an electrode of pure Fe, Co or Ni has collinear spin, and any other has no spin, even if it's magnetic. A barrier is the distance from the Fermi level to the film's band edge, extrapolated to its outermost cations along the straight line of the electrostatic potential at its middle's atoms, whose slope is the field. In a polar (001) fluorite that line is fitted with a tail from each face, which falls to 31% a plane, so its field is the one that the middle would have without the faces' distortions. These ideal interfaces miss our marks against measured ones, which are rough, oxidised and full of defects. Our 52 barriers with HSE06's edges are a mean of 0.6 eV (28%) off, counting three that we couldn't calculate as wholly wrong, and their changes between electrodes 0.47 eV (94%), with 71% of signs right. In GaN the Fermi level always came out too near the valence band, by up to 1.2 eV. In our own tests, HSE06 in the whole stack differed from its edges alone by a mean of 0.15 eV, and by up to 0.7 (25%). An electrode twice as thick moved two stacks' barriers by up to 0.07 eV (3%), and Quantum ESPRESSO matched VASP's PBEsol barriers to a mean of 0.01 eV (under 1%). Faces of nearly the same energy can have very different barriers, and the search can miss a lower one. Between HfO₂, Hf₀.₅Zr₀.₅O₂ and ZrO₂ on one electrode, beyond the usual shift between those films, 30% of the barriers differed by over 0.25 eV (14% of their mean), and the worst by 2.5 eV, which can reverse the change on switching. So such a difference may come from the face that was found, and not from the film or electrode."], "members": [{"member": "Hf₀.₅Zr₀.₅O₂", "note": "Its cell has 45 Å², with an electrode strained by up to 7%.", "r²SCAN+rVV10": 0.89, "PBEsol": 0.74, "LDA": 0.69, "RPBE": 0.79, "TASK": 1.12}, {"member": "ZrO₂", "note": "Its cell has 46 Å², with an electrode strained by up to 7%.", "r²SCAN+rVV10": 0.75, "PBEsol": 0.62, "LDA": 0.59, "RPBE": 0.65, "TASK": 0.95}], "agreement": {"margin": 0.05, "all methods": {"on_each_member's_sign": {"agree": 2, "disagree": 0}, "on_each_pair's_order": {"agree": 1, "disagree": 0}}, "PBEsol against r²SCAN+rVV10": {"on_each_member's_sign": {"agree": 2, "disagree": 0}, "on_each_pair's_order": {"agree": 1, "disagree": 0}, "mean_difference": -0.14, "mean_absolute_difference_as_percent_of_the_mean_size": 17.1, "mean_absolute_difference_in_changes_between_members_as_percent_of_their_mean_size": 14.3}, "LDA against r²SCAN+rVV10": {"on_each_member's_sign": {"agree": 2, "disagree": 0}, "on_each_pair's_order": {"agree": 1, "disagree": 0}, "mean_difference": -0.18, "mean_absolute_difference_as_percent_of_the_mean_size": 22.0, "mean_absolute_difference_in_changes_between_members_as_percent_of_their_mean_size": 28.6}, "RPBE against r²SCAN+rVV10": {"on_each_member's_sign": {"agree": 2, "disagree": 0}, "on_each_pair's_order": {"agree": 1, "disagree": 0}, "mean_difference": -0.1, "mean_absolute_difference_as_percent_of_the_mean_size": 12.2, "mean_absolute_difference_in_changes_between_members_as_percent_of_their_mean_size": 0.0}, "TASK against r²SCAN+rVV10": {"on_each_member's_sign": {"agree": 2, "disagree": 0}, "on_each_pair's_order": {"agree": 1, "disagree": 0}, "mean_difference": 0.215, "mean_absolute_difference_as_percent_of_the_mean_size": 26.2, "mean_absolute_difference_in_changes_between_members_as_percent_of_their_mean_size": 21.4}}}, {"quantity": "the upward polarisation in the film's middle, as a share of the bulk's at the same strain, after relaxing from the upward state", "methods_and_checks": ["Each is a shorted, periodic stack at 0 K, relaxed in r²SCAN+rVV10 in VASP from one domain, with interfaces that the learned potential PET-MAD proposed. The other methods are single points on that structure. The electrodes are strained onto the film, by amounts and in cells that can differ between members. An alloy is one ordered arrangement. A stack with an electrode of pure Fe, Co or Ni has collinear spin, and any other has no spin, even if it's magnetic. The barriers' changes on switching also miss our mark. Eight are a mean of 0.7 eV (130%) from measured ones, which is worse than guessing no change. SrRuO₃'s screening length on BaTiO₃ is 2.1 and 3.4 times two measured ones. An electrode twice as thick moved two stacks' changes by 0.05 eV (14 and 10%). Faces of nearly the same energy can have very different barriers, and the search can miss a lower one. Between HfO₂, Hf₀.₅Zr₀.₅O₂ and ZrO₂ on one electrode, beyond the usual shift between those films, 30% of the barriers differed by over 0.25 eV (14% of their mean), and the worst by 2.5 eV, which can reverse the change on switching. So such a difference may come from the face that was found, and not from the film or electrode."], "members": [{"member": "Hf₀.₅Zr₀.₅O₂", "note": "Its cell has 45 Å², with an electrode strained by up to 7%.", "r²SCAN+rVV10": 1.14}, {"member": "ZrO₂", "note": "Its cell has 46 Å², with an electrode strained by up to 7%.", "r²SCAN+rVV10": 1.19}]}, {"quantity": "the top electrode's electron barrier with the polarisation pointing away from it, less that with it pointing towards it, in eV", "methods_and_checks": ["Each is a shorted, periodic stack at 0 K, relaxed in r²SCAN+rVV10 in VASP from one domain, with interfaces that the learned potential PET-MAD proposed. The other methods are single points on that structure. The electrodes are strained onto the film, by amounts and in cells that can differ between members. An alloy is one ordered arrangement. A stack with an electrode of pure Fe, Co or Ni has collinear spin, and any other has no spin, even if it's magnetic. A barrier is the distance from the Fermi level to the film's band edge, extrapolated to its outermost cations along the straight line of the electrostatic potential at its middle's atoms, whose slope is the field. In a polar (001) fluorite that line is fitted with a tail from each face, which falls to 31% a plane, so its field is the one that the middle would have without the faces' distortions. A cubic electrode on a perovskite starts from one registry in both polarities, and otherwise each polarity has its own lowest interfaces. A change in their bonding can outweigh the imperfect screening, and reverse the sign. The barriers' changes on switching also miss our mark. Eight are a mean of 0.7 eV (130%) from measured ones, which is worse than guessing no change. SrRuO₃'s screening length on BaTiO₃ is 2.1 and 3.4 times two measured ones. An electrode twice as thick moved two stacks' changes by 0.05 eV (14 and 10%). Faces of nearly the same energy can have very different barriers, and the search can miss a lower one. Between HfO₂, Hf₀.₅Zr₀.₅O₂ and ZrO₂ on one electrode, beyond the usual shift between those films, 30% of the barriers differed by over 0.25 eV (14% of their mean), and the worst by 2.5 eV, which can reverse the change on switching. So such a difference may come from the face that was found, and not from the film or electrode."], "members": [{"member": "Hf₀.₅Zr₀.₅O₂", "note": "Its cell has 45 Å², with an electrode strained by up to 7%.", "r²SCAN+rVV10": -0.31, "PBEsol": -0.25, "LDA": -0.23, "RPBE": -0.26, "TASK": -0.37}, {"member": "ZrO₂", "note": "Its cell has 46 Å², with an electrode strained by up to 7%.", "r²SCAN+rVV10": -0.35, "PBEsol": -0.28, "LDA": -0.27, "RPBE": -0.3, "TASK": -0.41}], "agreement": {"margin": 0.05, "all methods": {"on_each_member's_sign": {"agree": 2, "disagree": 0}, "on_each_pair's_order": {"agree": 0, "disagree": 0, "too_close_to_tell": 1}}, "PBEsol against r²SCAN+rVV10": {"on_each_member's_sign": {"agree": 2, "disagree": 0}, "on_each_pair's_order": {"agree": 0, "disagree": 0, "too_close_to_tell": 1}, "mean_difference": 0.065, "mean_absolute_difference_as_percent_of_the_mean_size": 19.7, "mean_absolute_difference_in_changes_between_members_as_percent_of_their_mean_size": null}, "LDA against r²SCAN+rVV10": {"on_each_member's_sign": {"agree": 2, "disagree": 0}, "on_each_pair's_order": {"agree": 0, "disagree": 0, "too_close_to_tell": 1}, "mean_difference": 0.08, "mean_absolute_difference_as_percent_of_the_mean_size": 24.2, "mean_absolute_difference_in_changes_between_members_as_percent_of_their_mean_size": null}, "RPBE against r²SCAN+rVV10": {"on_each_member's_sign": {"agree": 2, "disagree": 0}, "on_each_pair's_order": {"agree": 0, "disagree": 0, "too_close_to_tell": 1}, "mean_difference": 0.05, "mean_absolute_difference_as_percent_of_the_mean_size": 15.2, "mean_absolute_difference_in_changes_between_members_as_percent_of_their_mean_size": null}, "TASK against r²SCAN+rVV10": {"on_each_member's_sign": {"agree": 2, "disagree": 0}, "on_each_pair's_order": {"agree": 0, "disagree": 0, "too_close_to_tell": 1}, "mean_difference": -0.06, "mean_absolute_difference_as_percent_of_the_mean_size": 18.2, "mean_absolute_difference_in_changes_between_members_as_percent_of_their_mean_size": null}}}, {"quantity": "the top electrode's effective screening length, in Å", "methods_and_checks": ["Each is a shorted, periodic stack at 0 K, relaxed in r²SCAN+rVV10 in VASP from one domain, with interfaces that the learned potential PET-MAD proposed. The other methods are single points on that structure. The electrodes are strained onto the film, by amounts and in cells that can differ between members. An alloy is one ordered arrangement. A stack with an electrode of pure Fe, Co or Ni has collinear spin, and any other has no spin, even if it's magnetic. A barrier is the distance from the Fermi level to the film's band edge, extrapolated to its outermost cations along the straight line of the electrostatic potential at its middle's atoms, whose slope is the field. In a polar (001) fluorite that line is fitted with a tail from each face, which falls to 31% a plane, so its field is the one that the middle would have without the faces' distortions. The effective screening length is ε₀ times the barrier's change on switching, over the displacement field's. A cubic electrode on a perovskite starts from one registry in both polarities, and otherwise each polarity has its own lowest interfaces. A change in their bonding can outweigh the imperfect screening, and reverse the sign. The barriers' changes on switching also miss our mark. Eight are a mean of 0.7 eV (130%) from measured ones, which is worse than guessing no change. SrRuO₃'s screening length on BaTiO₃ is 2.1 and 3.4 times two measured ones. An electrode twice as thick moved two stacks' changes by 0.05 eV (14 and 10%). Faces of nearly the same energy can have very different barriers, and the search can miss a lower one. Between HfO₂, Hf₀.₅Zr₀.₅O₂ and ZrO₂ on one electrode, beyond the usual shift between those films, 30% of the barriers differed by over 0.25 eV (14% of their mean), and the worst by 2.5 eV, which can reverse the change on switching. So such a difference may come from the face that was found, and not from the film or electrode."], "members": [{"member": "Hf₀.₅Zr₀.₅O₂", "note": "Its cell has 45 Å², with an electrode strained by up to 7%.", "r²SCAN+rVV10": -0.037}, {"member": "ZrO₂", "note": "Its cell has 46 Å², with an electrode strained by up to 7%.", "r²SCAN+rVV10": -0.04}]}, {"quantity": "the field along the polarisation, in MV/cm", "methods_and_checks": ["Each is a shorted, periodic stack at 0 K, relaxed in r²SCAN+rVV10 in VASP from one domain, with interfaces that the learned potential PET-MAD proposed. The other methods are single points on that structure. The electrodes are strained onto the film, by amounts and in cells that can differ between members. An alloy is one ordered arrangement. A stack with an electrode of pure Fe, Co or Ni has collinear spin, and any other has no spin, even if it's magnetic. A barrier is the distance from the Fermi level to the film's band edge, extrapolated to its outermost cations along the straight line of the electrostatic potential at its middle's atoms, whose slope is the field. In a polar (001) fluorite that line is fitted with a tail from each face, which falls to 31% a plane, so its field is the one that the middle would have without the faces' distortions. A cubic electrode on a perovskite starts from one registry in both polarities, and otherwise each polarity has its own lowest interfaces. A change in their bonding can outweigh the imperfect screening, and reverse the sign. The barriers' changes on switching also miss our mark. Eight are a mean of 0.7 eV (130%) from measured ones, which is worse than guessing no change. SrRuO₃'s screening length on BaTiO₃ is 2.1 and 3.4 times two measured ones. An electrode twice as thick moved two stacks' changes by 0.05 eV (14 and 10%). Faces of nearly the same energy can have very different barriers, and the search can miss a lower one. Between HfO₂, Hf₀.₅Zr₀.₅O₂ and ZrO₂ on one electrode, beyond the usual shift between those films, 30% of the barriers differed by over 0.25 eV (14% of their mean), and the worst by 2.5 eV, which can reverse the change on switching. So such a difference may come from the face that was found, and not from the film or electrode."], "members": [{"member": "Hf₀.₅Zr₀.₅O₂", "note": "Its cell has 45 Å², with an electrode strained by up to 7%.", "r²SCAN+rVV10": 2.12, "PBEsol": 1.68, "LDA": 1.59, "RPBE": 1.79, "TASK": 2.48}, {"member": "ZrO₂", "note": "Its cell has 46 Å², with an electrode strained by up to 7%.", "r²SCAN+rVV10": 2.38, "PBEsol": 1.89, "LDA": 1.83, "RPBE": 2.0, "TASK": 2.76}], "agreement": {"margin": 0.3, "all methods": {"on_each_member's_sign": {"agree": 2, "disagree": 0}, "on_each_pair's_order": {"agree": 0, "disagree": 0, "too_close_to_tell": 1}}, "PBEsol against r²SCAN+rVV10": {"on_each_member's_sign": {"agree": 2, "disagree": 0}, "on_each_pair's_order": {"agree": 0, "disagree": 0, "too_close_to_tell": 1}, "mean_difference": -0.465, "mean_absolute_difference_as_percent_of_the_mean_size": 20.7, "mean_absolute_difference_in_changes_between_members_as_percent_of_their_mean_size": null}, "LDA against r²SCAN+rVV10": {"on_each_member's_sign": {"agree": 2, "disagree": 0}, "on_each_pair's_order": {"agree": 0, "disagree": 0, "too_close_to_tell": 1}, "mean_difference": -0.54, "mean_absolute_difference_as_percent_of_the_mean_size": 24.0, "mean_absolute_difference_in_changes_between_members_as_percent_of_their_mean_size": null}, "RPBE against r²SCAN+rVV10": {"on_each_member's_sign": {"agree": 2, "disagree": 0}, "on_each_pair's_order": {"agree": 0, "disagree": 0, "too_close_to_tell": 1}, "mean_difference": -0.355, "mean_absolute_difference_as_percent_of_the_mean_size": 15.8, "mean_absolute_difference_in_changes_between_members_as_percent_of_their_mean_size": null}, "TASK against r²SCAN+rVV10": {"on_each_member's_sign": {"agree": 2, "disagree": 0}, "on_each_pair's_order": {"agree": 0, "disagree": 0, "too_close_to_tell": 1}, "mean_difference": 0.37, "mean_absolute_difference_as_percent_of_the_mean_size": 16.4, "mean_absolute_difference_in_changes_between_members_as_percent_of_their_mean_size": null}}}]}